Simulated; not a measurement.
{"formula": "MgPd14In", "space_group": "P4/mmm", "property": "optical response and colour of a metal", "method": {"name": "r²SCAN", "program": "dft", "known_error": "In our tests on 21 metals, its reflectance near 633 nm missed the measured one by 4 percentage points in the median, but by 19 to 28 in copper, TiN and AuAl₂, and in an earlier test by 38 in VN."}, "notes": ["The spectrum is that of independent particles, without local fields or spin–orbit coupling. The free electrons' damping isn't calculated, but taken as 0.1 eV. The transitions between bands are smeared by 0.1 eV, and their lifetimes, which would smooth peaks and dips, are left out.", "A reflectance is a flat surface's at normal incidence, and the colour is that of its mirror reflection in daylight. They and ε are means over polarisations. The film is free-standing and has that mean ε, and the sunlight is AM1.5G. The sphere is far smaller than the wavelength, and a value for a range is a mean over photon energy.", "The lowest plasmon is taken as the first energy at which ε₁ rises through zero with an ε₂ under 2, or under 5 if that zero is sharp."], "structure": {"cell": {"a": 5.565, "c": 7.87}, "sites": [["Mg", "1a", 0, 0, 0], ["Pd", "1b", 0, 0, 0.5], ["Pd", "1d", 0.5, 0.5, 0.5], ["Pd", "2e", 0, 0.5, 0.5], ["Pd", "2f", 0, 0.5, 0], ["Pd", "8r", 0.2488, 0.2488, 0.2506], ["In", "1c", 0.5, 0.5, 0]], "relaxed_in": "r²SCAN", "starting_structure": "a calculated one from the Alexandria database"}, "values": {"unscreened_plasma_energy_of_free_electrons_eV": 4.74, "least_unscreened_plasma_energy_over_polarisations_eV": 4.2, "polarisation_of_plasmon_and_onset": "across c", "lowest_plasmon_eV": null, "interband_onset_eV": null, "reflectance_percent": {"450 nm": 61, "550 nm": 66, "633 nm": 69, "650 nm": 69}, "permittivity_at_633_nm": {"ε1": -13, "ε2": 19}, "interband_ε2": {"0.5 eV": 86, "0.75 eV": 72, "1 eV": 48, "1.25 eV": 33, "1.5 eV": 26, "2 eV": 18, "3 eV": 9.7, "5 eV": 5.3}, "plasmonic_quality_−ε1/ε2_at_633_nm": 0.68, "colour_CIELAB": {"L*": 85, "a*": 1, "b*": 4, "C*": 4}, "sunlight_absorbed_by_an_opaque_piece_percent": 29, "daylight_through_a_10_nm_film_percent": 25, "width_of_hyperbolic_range_eV": 0.0, "absorption_of_a_small_sphere_in_water_um2_per_um3": {"400 to 700 nm": 18, "700 to 1350 nm": 3.6}, "mean_interband_ε2_from_800_to_2500_nm": 51}, "ground_state": {"method": "r²SCAN", "program": "dft", "energy_above_hull_meV_per_atom": 11, "magnetic_order": "none"}, "notes_on_the_results": {"notes": ["The free electrons' plasma energy is 4.74 eV (5.0 across c and 4.2 along c). The plasmon is given for light polarised across c, where the crystal conducts best. That polarisation's ε₁ first rises through zero at 7.10 eV, but with an ε₂ of 2.3 that is too damped to count as a plasmon. With such a loss a zero counts only if its width is under a fifth of its energy, and this one's width is 3.26 eV. That polarisation has no plasmon up to 24 eV.", "For light polarised across c, the ε₂ of the transitions between bands is already over 1 at 0.3 eV, the lowest energy that is looked at, so no onset is given.", "The absorption of a small sphere of it in water has no strong, clear peak between 0.5 and 5 eV, but rises to 94 μm² per μm³ by 5 eV. The sphere's plasmon needs ε₁ near −3.5 and a small ε₂.", "From 7.11 eV to 7.24 eV, ε₁ is negative for one polarisation and positive for another. But to count as hyperbolic it has to be larger in size than ε₂ in both, and no such range is 0.05 eV wide. Within that stretch it comes nearest at 7.18 eV, where ε is 0.10 + 2.3i across c and −0.11 + 2.2i along c."]}, "run_times": {"this_property": ["r²SCAN single point with independent-particle optics (16 atoms, 256 k-points, 285 bands, k·p interpolation between the k-points): 8.8 min on 4 vCPUs (Intel Xeon)."]}}